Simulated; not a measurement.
{"formula": "LiNi(SO4)F", "space_group": "P-1", "property": "relaxed structure and formation energy", "method": {"name": "r²SCAN+U (U = 2.4 eV on Ni)", "program": "dft", "known_error": "On oxides and halides with a U in our tests, it missed measured formation enthalpies by 0.03 eV per atom and volumes by 1% on average. Its competing phases and elements may have used any of our builds. Put on one zero, their energies agreed within 0.13 meV per atom in nine of ten, but about one magnetic run in fifty ended in another state."}, "notes": ["A learned potential took the relaxation's first steps, and DFT finished it. No distortion of lower symmetry was looked for, except any that an order of spins or orbitals brings, so the crystal may be unstable against one.", "The hull is built from a list of measured and predicted phases of these elements, in the same method. Most of those were relaxed by a learned potential and then loosely by DFT, which in a few left the potential's cell as it was.", "The energies of the metals with a U, and of O₂, F₂ and Cl₂, each have a shift that is fitted to measured formation enthalpies.", "In our tests on fluorides of Cr and Co, the method favoured the metal's higher valence by about 0.2 eV per metal atom, which bears on the energy above the hull.", "A label such as Ni1 counts that element's sites, in the structure's order.", "The formation energy is relative to bcc Li, Ni's fitted energy, orthorhombic S₈, O₂'s fitted energy and F₂'s fitted energy.", "Our list of phases has no other structure of this formula, so none was compared.", "The relaxed crystal is itself among the listed phases, one from the Materials Project.", "Its gap is called direct or indirect in the zone of the magnetic cell, which is twice as large as the crystal's primitive cell and folds its bands.", "In our tests on oxides of divalent Mn or Ni, the gap in r²SCAN with a U was mostly too narrow, by up to 1.8 eV.", "r²SCAN+U can choose the wrong magnetic order, or give one to a crystal that really has none."], "values": {"formation_energy_eV_per_atom": -1.935, "energy_above_hull_meV_per_atom": 1, "band_gap_eV": 4.62, "gap_is_direct": true, "least_direct_gap_eV": 4.62, "density_g_per_cm3": 3.47, "volume_Å3_per_atom": 10.8, "magnetic_order": "antiferromagnetic", "kind_of_order_is_decided_in_this_method": true, "net_moment_μB_per_formula_unit": 0.0, "dimensions_of_bonding": 3, "is_polar": false, "nearest_neighbours_Å": {"S–O": 1.47, "Li–F": 1.81, "Ni–F": 1.96}, "neighbours": {"Li": "1 F at 1.81 Å and 4 O (3 at 1.99 to 2.08 and 1 at 2.59 Å)", "Ni1 and Ni2": "2 F at 1.96 to 1.97 Å and 4 O at 2.05 to 2.11 Å [NiF₂O₄ octahedron, angles 82 to 98°]", "S": "4 O (1 at 1.47, 1 at 1.48 and 2 at 1.49 Å)", "O1, O2 and O3": "1 S at 1.48 to 1.49 Å, 1 Li at 1.99 to 2.08 Å and 1 Ni at 2.07 to 2.11 Å", "O4": "1 S at 1.47 Å, 1 Ni at 2.05 Å (S–O–Ni 141°) and 1 Li at 2.59 Å", "F": "1 Li at 1.81 Å and 2 Ni at 1.96 and 1.97 Å"}, "shortest_distances_of_other_pairs_Å": {"Li–S": 2.79, "Li–Ni": 2.88, "Ni–Ni": 3.57, "Li–Li": 3.88}, "lowest_mixture_of_other_formulas": [{"formula": "NiSO4", "space_group": "Cmcm", "share_of_atoms": 0.75, "formation_energy_eV_per_atom": -1.521, "structure_is_from": "the Materials Project"}, {"formula": "LiF", "space_group": "Fm-3m", "share_of_atoms": 0.25, "formation_energy_eV_per_atom": -3.182, "structure_is_from": "the Materials Project"}], "energy_above_that_mixture_meV_per_atom": 1}, "structure": {"cell": {"a": 5.122, "b": 5.377, "c": 7.135, "alpha": 106.87, "beta": 107.74, "gamma": 98.75}, "sites": [["Li", "2i", 0.2793, 0.6451, 0.2957], ["Ni", "1a", 0, 0, 0], ["Ni", "1b", 0, 0, 0.5], ["S", "2i", 0.3239, 0.6456, 0.7531], ["O", "2i", 0.0921, 0.6507, 0.8373], ["O", "2i", 0.2849, 0.7875, 0.6006], ["O", "2i", 0.3167, 0.3619, 0.6419], ["O", "2i", 0.3977, 0.2353, 0.0746], ["F", "2i", 0.1238, 0.917, 0.2583]], "relaxed_in": "r²SCAN+U (U = 2.4 eV on Ni)", "before_relaxation": {"source": "a calculated one from the Open Quantum Materials Database", "space_group": "P-1", "cell": {"a": 5.082, "b": 5.31, "c": 7.013, "alpha": 106.78, "beta": 107.9, "gamma": 98.49}, "sites": [["Li", "2i", 0.2753, 0.6367, 0.2876], ["Ni", "1a", 0, 0, 0], ["Ni", "1b", 0, 0, 0.5], ["S", "2i", 0.3259, 0.6403, 0.7559], ["O", "2i", 0.0957, 0.6481, 0.8454], ["O", "2i", 0.2828, 0.7805, 0.5982], ["O", "2i", 0.3193, 0.3523, 0.6454], ["O", "2i", 0.391, 0.2392, 0.0696], ["F", "2i", 0.1335, 0.9247, 0.2616]]}}, "notes_on_the_results": {"notes": ["Through its 4 O and 1 F, Li shares edges with 2 Ni and 1 S, and corners with 2 Ni and 2 S. Through its 4 O and 2 F, each Ni shares edges with 2 Li, and corners with 2 Li, 2 Ni (Ni–F–Ni 130°) and 4 S. Through its 4 O, S shares an edge with 1 Li, and corners with 2 Li and 4 Ni.", "Occupations of the d shells' natural orbitals, out of 1 for each spin, with U = 2.4 eV on Ni: Ni1, majority 1.00 × 4, 0.99 and minority 1.00 × 3, 0.11, 0.10; Ni2, majority 1.00 × 4, 0.99 and minority 1.00 × 3, 0.12, 0.10."]}, "run_times": {"relaxation_and_ground_state": ["r²SCAN+U single point, 23 runs (spin-polarised): from 5 s (16 atoms, 60 k-points, light settings) to 31 s (32 atoms, 135 k-points) on 16 vCPUs (AMD EPYC), summing to 4.2 min.", "r²SCAN+U single point (16 atoms, 60 k-points, light settings): 9 s on 4 vCPUs (AMD EPYC).", "r²SCAN+U relaxation (16 atoms, 60 k-points, spin-polarised, 7 steps): 19 s on 16 vCPUs (AMD EPYC).", "r²SCAN+U single point with band energies, 3 runs (32 atoms, 135 k-points, spin-polarised): from 30 s (bands at 30 k-points) to 58 s (bands at 115 k-points) on 16 vCPUs (AMD EPYC), summing to 2.2 min.", "Together these used 1.8 vCPU-hours."]}}